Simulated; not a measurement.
{"series": "Permittivity and gap: Ruddlesden–Popper Srₙ₊₁TiₙO₃ₙ₊₁, as a (001) film at +3% biaxial strain", "what_changes": "n", "about": "These values are gathered from the members' own records, and the series may have further members that aren't given here. A pair of members is compared in the methods that have both. The methods disagree on it if two put it in opposite orders, each by more than any stated margin, and it's otherwise too close to tell if one is within that margin. Signs are counted likewise. A percentage is null where the mean size is within the margin. Agreement between methods doesn't show that they're right.", "quantities": [{"quantity": "1000 over the static permittivity normal to the film", "methods_and_checks": [{"for": ["1", "2", "3", "4"], "about": "DFT in VASP at 0 K, in small ordered cells, from structures that the learned potential PET-MAD proposed. Each functional has its own relaxations. A ferroelectric cell's permittivity is that of one frozen domain. So a dopant or strain that makes it more polar can lower it here, and yet raise it at room temperature, by bringing the Curie point nearer. No such permittivity has a check against measurements. Of the checks against measurements that bear on such cells, r²SCAN+rVV10 passed 2 and missed 3, as the members' records say."}, {"for": ["∞, the perovskite"], "about": "DFT in VASP at 0 K, in small ordered cells, from structures that the learned potential PET-MAD proposed. Each functional has its own relaxations. A ferroelectric cell's permittivity is that of one frozen domain. So a dopant or strain that makes it more polar can lower it here, and yet raise it at room temperature, by bringing the Curie point nearer. No such permittivity has a check against measurements. Of the checks against measurements that bear on such cells, r²SCAN+rVV10 passed 2 and missed 3, as the members' records say. Undoped SrTiO₃ is slightly ferroelectric here in r²SCAN+rVV10 and PBEsol, but not in the LDA, so a change that undoes this can raise its permittivity. The real crystal isn't polar even when cold, because of its ions' quantum motion, which is left out here."}], "members": [{"member": "1", "note": "By formal charges, its ions' shifts give a polarisation in µC/cm² of 13.2 in r²SCAN+rVV10, 16.8 in PBEsol and 13.8 in the LDA. Its own record lists a doubt.", "r²SCAN+rVV10": 61.6, "PBEsol": 59.7, "LDA": 62.8}, {"member": "2", "note": "By formal charges, its ions' shifts give a polarisation in µC/cm² of 19.8 in r²SCAN+rVV10, 22.5 in PBEsol and 20.1 in the LDA. Its own record lists a doubt.", "r²SCAN+rVV10": 46.5, "PBEsol": 45.2, "LDA": 48.0}, {"member": "3", "note": "By formal charges, its ions' shifts give a polarisation in µC/cm² of 22.7 in r²SCAN+rVV10, 24.8 in PBEsol and 22.2 in the LDA. Its own record lists a doubt.", "r²SCAN+rVV10": 38.5, "PBEsol": 37.1, "LDA": 39.5}, {"member": "4", "note": "By formal charges, its ions' shifts give a polarisation in µC/cm² of 24.1 in r²SCAN+rVV10, 26.1 in PBEsol and 23.4 in the LDA. Its own record lists a doubt.", "r²SCAN+rVV10": 33.4, "PBEsol": 32.0, "LDA": 34.3}, {"member": "∞, the perovskite", "note": "By formal charges, its ions' shifts give a polarisation in µC/cm² of 29.9 in r²SCAN+rVV10, 31.9 in PBEsol and 29.2 in the LDA. Its own record lists a doubt.", "r²SCAN+rVV10": 15.6, "PBEsol": 14.4, "LDA": 16.2}], "agreement": {"margin": 0.6, "all methods": {"on_each_member's_sign": {"agree": 5, "disagree": 0}, "on_each_pair's_order": {"agree": 10, "disagree": 0}}, "PBEsol against r²SCAN+rVV10": {"on_each_member's_sign": {"agree": 5, "disagree": 0}, "on_each_pair's_order": {"agree": 10, "disagree": 0}, "mean_difference": -1.44, "mean_absolute_difference_as_percent_of_the_mean_size": 3.7, "mean_absolute_difference_in_changes_between_members_as_percent_of_their_mean_size": 1.4}, "LDA against r²SCAN+rVV10": {"on_each_member's_sign": {"agree": 5, "disagree": 0}, "on_each_pair's_order": {"agree": 10, "disagree": 0}, "mean_difference": 1.04, "mean_absolute_difference_as_percent_of_the_mean_size": 2.7, "mean_absolute_difference_in_changes_between_members_as_percent_of_their_mean_size": 2.0}}}, {"quantity": "1000 over the mean static permittivity", "methods_and_checks": [{"for": ["1", "2", "3", "4"], "about": "DFT in VASP at 0 K, in small ordered cells, from structures that the learned potential PET-MAD proposed. Each functional has its own relaxations. A ferroelectric cell's permittivity is that of one frozen domain. So a dopant or strain that makes it more polar can lower it here, and yet raise it at room temperature, by bringing the Curie point nearer. No such permittivity has a check against measurements. Of the checks against measurements that bear on such cells, r²SCAN+rVV10 passed 2 and missed 3, as the members' records say."}, {"for": ["∞, the perovskite"], "about": "DFT in VASP at 0 K, in small ordered cells, from structures that the learned potential PET-MAD proposed. Each functional has its own relaxations. A ferroelectric cell's permittivity is that of one frozen domain. So a dopant or strain that makes it more polar can lower it here, and yet raise it at room temperature, by bringing the Curie point nearer. No such permittivity has a check against measurements. Of the checks against measurements that bear on such cells, r²SCAN+rVV10 passed 2 and missed 3, as the members' records say. Undoped SrTiO₃ is slightly ferroelectric here in r²SCAN+rVV10 and PBEsol, but not in the LDA, so a change that undoes this can raise its permittivity. The real crystal isn't polar even when cold, because of its ions' quantum motion, which is left out here."}], "members": [{"member": "1", "note": "By formal charges, its ions' shifts give a polarisation in µC/cm² of 13.2 in r²SCAN+rVV10, 16.8 in PBEsol and 13.8 in the LDA. Its own record lists a doubt.", "r²SCAN+rVV10": 12.2, "PBEsol": 19.2, "LDA": 14.8}, {"member": "2", "note": "By formal charges, its ions' shifts give a polarisation in µC/cm² of 19.8 in r²SCAN+rVV10, 22.5 in PBEsol and 20.1 in the LDA. Its own record lists a doubt.", "r²SCAN+rVV10": 20.5, "PBEsol": 23.7, "LDA": 21.2}, {"member": "3", "note": "By formal charges, its ions' shifts give a polarisation in µC/cm² of 22.7 in r²SCAN+rVV10, 24.8 in PBEsol and 22.2 in the LDA. Its own record lists a doubt.", "r²SCAN+rVV10": 22.7, "PBEsol": 23.8, "LDA": 21.6}, {"member": "4", "note": "By formal charges, its ions' shifts give a polarisation in µC/cm² of 24.1 in r²SCAN+rVV10, 26.1 in PBEsol and 23.4 in the LDA. Its own record lists a doubt.", "r²SCAN+rVV10": 22.7, "PBEsol": 23.2, "LDA": 21.1}, {"member": "∞, the perovskite", "note": "By formal charges, its ions' shifts give a polarisation in µC/cm² of 29.9 in r²SCAN+rVV10, 31.9 in PBEsol and 29.2 in the LDA. Its own record lists a doubt.", "r²SCAN+rVV10": 19.3, "PBEsol": 18.4, "LDA": 18.1}], "agreement": {"margin": 0.4, "all methods": {"on_each_member's_sign": {"agree": 5, "disagree": 0}, "on_each_pair's_order": {"agree": 6, "disagree": 2, "too_close_to_tell": 2}}, "PBEsol against r²SCAN+rVV10": {"on_each_member's_sign": {"agree": 5, "disagree": 0}, "on_each_pair's_order": {"agree": 6, "disagree": 2, "too_close_to_tell": 2}, "mean_difference": 2.18, "mean_absolute_difference_as_percent_of_the_mean_size": 13.0, "mean_absolute_difference_in_changes_between_members_as_percent_of_their_mean_size": 75.8}, "LDA against r²SCAN+rVV10": {"on_each_member's_sign": {"agree": 5, "disagree": 0}, "on_each_pair's_order": {"agree": 7, "disagree": 0, "too_close_to_tell": 3}, "mean_difference": -0.12, "mean_absolute_difference_as_percent_of_the_mean_size": 7.4, "mean_absolute_difference_in_changes_between_members_as_percent_of_their_mean_size": 42.2}}}, {"quantity": "the permittivity between fields of ±1 MV/cm normal to the film", "methods_and_checks": ["DFT in VASP at 0 K, in small ordered cells, from structures that the learned potential PET-MAD proposed. Each functional has its own relaxations. Of the checks against measurements that bear on such cells, r²SCAN+rVV10 passed none and missed 1, as the members' records say."], "members": [{"member": "1", "note": "Its own record lists a doubt.", "r²SCAN+rVV10": 16.2, "PBEsol": 16.8, "LDA": 15.9}, {"member": "2", "note": "Its own record lists a doubt.", "r²SCAN+rVV10": 21.5, "PBEsol": 22.1, "LDA": 20.9}, {"member": "3", "note": "Its own record lists a doubt.", "r²SCAN+rVV10": 25.9, "PBEsol": 27.0, "LDA": 25.3}, {"member": "4", "note": "Its own record lists a doubt.", "r²SCAN+rVV10": 29.9, "PBEsol": 31.2, "LDA": 29.2}, {"member": "∞, the perovskite", "note": "Its own record lists a doubt.", "r²SCAN+rVV10": 63.0, "PBEsol": 68.0, "LDA": 61.4}], "agreement": {"margin": 1.8, "all methods": {"on_each_member's_sign": {"agree": 5, "disagree": 0}, "on_each_pair's_order": {"agree": 10, "disagree": 0}}, "PBEsol against r²SCAN+rVV10": {"on_each_member's_sign": {"agree": 5, "disagree": 0}, "on_each_pair's_order": {"agree": 10, "disagree": 0}, "mean_difference": 1.72, "mean_absolute_difference_as_percent_of_the_mean_size": 5.5, "mean_absolute_difference_in_changes_between_members_as_percent_of_their_mean_size": 9.3}, "LDA against r²SCAN+rVV10": {"on_each_member's_sign": {"agree": 5, "disagree": 0}, "on_each_pair's_order": {"agree": 10, "disagree": 0}, "mean_difference": -0.76, "mean_absolute_difference_as_percent_of_the_mean_size": 2.4, "mean_absolute_difference_in_changes_between_members_as_percent_of_their_mean_size": 2.6}}}, {"quantity": "the gap, in eV", "methods_and_checks": ["DFT in VASP at 0 K, in small ordered cells, from structures that the learned potential PET-MAD proposed. Each functional has its own relaxations, but for the hybrids and any G₀W₀, which are on the r²SCAN+rVV10 structures. Of the checks against measurements that bear on such cells, HSE06 passed 1 and missed none, as the members' records say."], "members": [{"member": "1", "note": "Its own record lists a doubt.", "r²SCAN+rVV10": 2.46, "PBEsol": 2.15, "LDA": 2.04, "HSE06": 3.59, "dielectric-dependent hybrid": 3.92, "G₀W₀": 4.24}, {"member": "2", "note": "Its own record lists a doubt.", "r²SCAN+rVV10": 2.61, "PBEsol": 2.32, "LDA": 2.21, "HSE06": 3.75, "dielectric-dependent hybrid": 3.99}, {"member": "3", "note": "Its own record lists a doubt.", "r²SCAN+rVV10": 2.64, "PBEsol": 2.32, "LDA": 2.2, "HSE06": 3.8, "dielectric-dependent hybrid": 3.99}, {"member": "4", "note": "Its own record lists a doubt.", "r²SCAN+rVV10": 2.63, "PBEsol": 2.3, "LDA": 2.18, "HSE06": 3.79, "dielectric-dependent hybrid": 3.94}, {"member": "∞, the perovskite", "note": "Its own record lists a doubt.", "r²SCAN+rVV10": 2.79, "PBEsol": 2.44, "LDA": 2.35, "HSE06": 3.93, "dielectric-dependent hybrid": 4.02}], "agreement": {"margin": 0.02, "all methods": {"on_each_member's_sign": {"agree": 5, "disagree": 0}, "on_each_pair's_order": {"agree": 6, "disagree": 1, "too_close_to_tell": 3}}, "PBEsol against r²SCAN+rVV10": {"on_each_member's_sign": {"agree": 5, "disagree": 0}, "on_each_pair's_order": {"agree": 7, "disagree": 0, "too_close_to_tell": 3}, "mean_difference": -0.32, "mean_absolute_difference_as_percent_of_the_mean_size": 12.2, "mean_absolute_difference_in_changes_between_members_as_percent_of_their_mean_size": 20.3}, "LDA against r²SCAN+rVV10": {"on_each_member's_sign": {"agree": 5, "disagree": 0}, "on_each_pair's_order": {"agree": 7, "disagree": 0, "too_close_to_tell": 3}, "mean_difference": -0.43, "mean_absolute_difference_as_percent_of_the_mean_size": 16.4, "mean_absolute_difference_in_changes_between_members_as_percent_of_their_mean_size": 17.4}, "HSE06 against r²SCAN+rVV10": {"on_each_member's_sign": {"agree": 5, "disagree": 0}, "on_each_pair's_order": {"agree": 8, "disagree": 0, "too_close_to_tell": 2}, "mean_difference": 1.15, "mean_absolute_difference_as_percent_of_the_mean_size": 43.6, "mean_absolute_difference_in_changes_between_members_as_percent_of_their_mean_size": 11.6}, "dielectric-dependent hybrid against r²SCAN+rVV10": {"on_each_member's_sign": {"agree": 5, "disagree": 0}, "on_each_pair's_order": {"agree": 6, "disagree": 0, "too_close_to_tell": 4}, "mean_difference": 1.35, "mean_absolute_difference_as_percent_of_the_mean_size": 51.3, "mean_absolute_difference_in_changes_between_members_as_percent_of_their_mean_size": 76.8}}}]}